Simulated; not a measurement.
{"formula": "CaSiN2", "space_group": "Pbca", "property": "point defect", "of": {"defect": "Al on Si's site", "site": ["Si", "8c", 0.1837, 0.23, 0.4373]}, "method": {"name": "r²SCAN supercell at one k-point, searched from several starting structures in PBEsol, corrected for its size, and set against HSE06's band edges", "program": "VASP 6.6.1, with our DFT code for the band edges and the permittivity, and pydefect 0.10.1 for the correction", "known_error": "Twenty-four acceptors' levels were 0.26 eV from measured ones on average, and mostly too deep, and localised holes were up to 0.8 eV too deep; formation energies were 0.5 eV off for Schottky and Frenkel pairs, nearly all in halides, and a like calculation of neutral oxygen vacancies was 0.8 eV off."}, "notes": ["Charges from +1 to −1 were calculated, in a supercell of 128 atoms whose images lie 10.2 Å apart. There, at one mean-value k-point, away from Γ, VASP relaxed nine defect structures with PBEsol, and then, with r²SCAN, the best at each charge that the defect held. A relaxation stops, often at its first step in the second functional, once it is predicted to gain under 4 meV more in the first or 8 meV in the second, and that gain is counted. One that runs out of steps may have up to 50 meV left. The size correction (after Kumagai and Oba) uses a static permittivity of 10.9 to 17.4 by axis. Of two sites it is on the one that is lowest at a charge of −1, by 0.17 eV in PBEsol. Its other charges were started only there, and on another site its levels may differ.", "The remaining notes are on the crystal's structure and ground state.", "A real form can lie above another if it is made at high pressure or temperature. DFT can also misrank two forms, as r²SCAN puts rutile above anatase, and hcp Co above bcc.", "The gap in r²SCAN is typically 20 to 30% too narrow, by our tests."], "caution": "Some of these results are doubtful; see the notes after them.", "values": {"host_band_gap_eV": 4.75, "stable_charges": [0, -1], "further_charges_may_be_stable": true, "transition_levels": [{"charges": "0/-1", "above_valence_band_eV": 0.66, "below_conduction_band_eV": 4.08, "kind": "hole localised at the defect"}], "formation_energy_with_fermi_level_at_valence_band_top_eV": {"0": 2.18, "-1": 2.84}, "formation_energy_with_fermi_level_in_mid_gap_eV": 0.47, "growth_for_these_energies": {"favours_the_defect": "most", "chemical_potentials_from_elements_at_0_K_eV": {"Al": -2.39, "Si": -2.35}, "in_equilibrium_with": ["N₂ gas at 1000 K and 1 bar", "solid Ca₅Si₂N₆ from the Materials Project", "solid CaAlSiN₃ (structure by analogy)"]}, "unpaired_electrons": {"0": 1, "-1": 0}}, "structure": {"cell": {"a": 5.121, "b": 10.196, "c": 14.788}, "sites": [["Ca", "8c", 0.1521, 0.2257, 0.1875], ["Ca", "8c", 0.241, 0.509, 0.5651], ["Si", "8c", 0.1837, 0.23, 0.4373], ["Si", "8c", 0.2272, 0.5163, 0.812], ["N", "8c", 0.0949, 0.5232, 0.2156], ["N", "8c", 0.1486, 0.7231, 0.0354], ["N", "8c", 0.1953, 0.5732, 0.4091], ["N", "8c", 0.2234, 0.1799, 0.8382]], "relaxed_in": "r²SCAN", "starting_structure": "a measured one from the Crystallography Open Database"}, "ground_state": {"method": "r²SCAN", "program": "our DFT code", "energy_above_hull_meV_per_atom": 14, "magnetic_order": "none"}, "notes_on_the_results": {"notes": ["Aligned by the mean electrostatic potential, HSE06's valence-band top lies 0.59 eV below r²SCAN's, and its conduction-band bottom 0.15 eV above r²SCAN's, whose gap is 4.01 eV with the supercell's settings. Unless it is said below, a deep level stays put while those edges move, so its depth changes by that edge's shift.", "At the level (0/−1) the hole is localised on a single N (one with 1 Al, 3 Ca and 1 Si neighbours). Its energy is taken from the orbital that it empties, in the distorted cell with that orbital filled, since r²SCAN would spread it out, and moves with the valence-band top from r²SCAN to HSE06. In our tests holes that spread this far over their neighbours came out 0.2 to 0.3 eV too deep in a cell of the usual size. It isn't known whether the defect can turn positive, since no starting structure put a second hole into the first one's distortion.", "At a charge of −1, it has 4 N at 1.85 to 1.89 Å, where Si had 4 N at 1.75 Å. At a charge of 0 the defect has the localised hole. 44% of its orbital is on one N, with 25% in all on three more N nearby. The first N's bond to Si, of 1.72 Å, lengthens by 0.02 Å, its bond to Al, of 1.87 Å, lengthens by 0.03 Å, and its 3 bonds to Ca, of 2.39 to 2.75 Å, lengthen by between 0.09 and 0.24 Å.", "The following capture's numbers are only for information, and aren't settled, since the carrier is loosely trapped, and in GaN such a one's emission came out 0.8 eV too low. At a charge of 0 the defect can capture an electron from the conduction-band bottom, which frees 4.08 eV. The atoms then move, by 2.0 amu^½ Å in mass-weighted distance, and give 0.58 eV to phonons, so the emission peaks at 3.50 eV. Of that relaxation, 0.23 eV is the correction for the cell's size, mostly for the ions' polarisation beyond it. The motion and its forces are only those within the cell. By the forces that set off that motion, the phonons' mean energy is 74 meV, and so the Huang–Rhys factor is 7.9. That makes the band 0.49 eV wide at half its height in the cold, and 0.52 eV at 300 K. The two states' parabolas cross 5.2 eV up, which is the classical barrier to capture without light. Any error in HSE06's gap passes into these energies.", "By this method a hole also traps itself in the perfect crystal, by perhaps 0.26 eV, so no more than the rest of its depth binds it to the defect.", "N₂ is taken as no richer than at 1000 K and 1 bar, and all else is at 0 K. With the Fermi level less than 1.90 eV below the conduction-band bottom its energy is below zero, so it would form until it had pushed the Fermi level back.", "Only the nearest neighbours are listed, so longer bonds may be left out. HSE06 often makes so wide a gap too narrow, by a few tenths of an eV or, in the widest, by over 2 eV, so levels may lie further from one edge or both than is given, and one just inside the true gap may be missed. The edges' error also passes into the formation energies of charged states, and of those with a shallow or localised carrier.", "The remaining notes are on the crystal's structure and ground state.", "The crystal lies 14 meV per atom above another structure of this formula, one from our own calculations in space group P2_12_12_1."]}, "run_times": {"this_property": ["Our DFT code, r²SCAN single point (64 atoms, 16 k-points): 15 s on 16 vCPUs (AMD EPYC).", "Our DFT code, HSE06 single point with band energies (64 atoms, 8 k-points, bands at 1 k-point): 3.4 min on 32 vCPUs (AMD EPYC).", "Our DFT code, r²SCAN single point with band energies (64 atoms, 30 k-points, bands at 4 k-points): 25 s on 16 vCPUs (AMD EPYC).", "Our DFT code, r²SCAN DFPT Γ-point phonons, permittivity and Born charges with their ground state (64 atoms, 16 k-points, further k-points of its own for the field's response): 5.7 min on 16 vCPUs (AMD EPYC).", "pydefect, finite-size charge corrections, 12 runs: 2 to 5 s each on 4 vCPUs (AMD EPYC), summing to 39 s.", "Its runs, timed or not, include those on the perfect crystal, and any on an element, but not those behind its hull of competing phases."]}}